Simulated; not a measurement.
{"material": "amorphous Ge₂₄As₁₀Te₄₂Se₂₄", "nominal_atomic_percent": {"As": 10.0, "Ge": 24.0, "Se": 24.0, "Te": 42.0}, "how_its_cells_were_made": "A learned potential (a NEP) cooled 6 melts of about 100 atoms (starting temperature 1200 K) at 0.7 K/ps, under 0.3 GPa, and another, PET-MAD, annealed them. VASP, in r²SCAN+rVV10 without spin, then relaxed each glass's atoms and volume at 0 K. The melts were cooled under a load, which was chosen to bring six trial glasses near their measured densities. So fast a quench leaves more disorder than a real glass has, and the composition may really crystallise or unmix.", "cell": "Number 6 of 6. One cell's values scatter about the glass's.", "atoms_in_the_cell": {"As": 10, "Ge": 24, "Se": 24, "Te": 42}, "structure": {"method": "A learned potential's quench, last relaxed in r²SCAN+rVV10 by our DFT code.", "cubic_cell_side_angstrom": 14.89, "positions_angstrom": {"As": [[9.69, 0.13, 14.11], [11.64, 2.47, 0.89], [7.84, 5.87, 11.88], [0.76, 13.04, 0.4], [3.29, 6.72, 9.48], [14.87, 1.21, 12.67], [10.79, 8.26, 0.27], [10.8, 4.09, 6.58], [9.25, 1.28, 10.07], [9.4, 9.73, 9.02]], "Ge": [[6.52, 11.95, 6.14], [14.56, 1.55, 10.18], [5.36, 4.18, 6.76], [8.75, 1.84, 12.45], [4.03, 9.51, 2.31], [14.29, 0.37, 7.14], [5.49, 1.8, 0.72], [9.96, 10.3, 12.19], [6.56, 14.24, 12.2], [2.99, 14.17, 13.29], [7.66, 0.03, 3.23], [1.18, 10.58, 0.56], [10.89, 6.48, 5.67], [0.83, 9.92, 2.93], [1.43, 3.88, 8.74], [14.47, 13.02, 4.81], [12.69, 1.73, 4.38], [14.52, 1.26, 2.75], [6.85, 12.0, 3.64], [13.99, 7.88, 14.66], [0.91, 9.58, 10.16], [5.34, 0.94, 5.72], [13.66, 11.03, 7.86], [14.81, 4.34, 0.5]], "Se": [[13.14, 0.54, 0.94], [0.57, 9.16, 7.69], [2.83, 10.96, 3.78], [0.56, 12.69, 6.97], [14.69, 9.9, 13.65], [4.61, 12.92, 12.05], [12.82, 8.33, 1.78], [5.5, 2.15, 7.97], [5.53, 13.89, 2.94], [3.13, 10.12, 10.65], [12.96, 0.14, 9.18], [13.76, 11.09, 3.64], [10.42, 8.39, 10.79], [7.86, 1.6, 1.48], [1.02, 12.93, 12.85], [3.4, 9.9, 0.05], [3.06, 4.49, 10.35], [14.11, 3.9, 9.66], [14.27, 11.36, 10.25], [1.07, 14.45, 3.62], [7.84, 0.81, 5.46], [11.04, 10.5, 14.28], [8.02, 13.33, 13.88], [2.99, 13.89, 0.76]], "Te": [[4.52, 6.0, 0.28], [13.34, 3.28, 6.34], [4.65, 13.49, 6.91], [6.23, 4.23, 1.51], [10.65, 4.77, 9.1], [12.18, 14.18, 5.29], [3.27, 3.8, 5.22], [9.54, 4.23, 13.13], [1.85, 1.3, 8.66], [7.47, 4.24, 5.19], [12.73, 4.55, 2.04], [10.52, 12.43, 10.78], [12.06, 6.87, 13.27], [1.52, 2.82, 1.85], [13.9, 7.18, 8.31], [6.1, 1.87, 12.75], [1.23, 6.47, 14.74], [11.7, 13.9, 12.77], [1.62, 5.48, 6.66], [9.2, 12.83, 2.83], [8.94, 8.05, 6.88], [7.24, 14.5, 9.7], [13.01, 7.89, 5.47], [9.75, 6.74, 3.28], [5.68, 6.28, 8.25], [7.38, 9.95, 12.72], [8.16, 3.46, 9.09], [7.97, 7.56, 13.93], [6.58, 9.82, 2.25], [2.58, 1.78, 12.62], [3.63, 7.06, 3.16], [4.1, 7.85, 11.72], [5.82, 9.57, 6.83], [7.14, 6.86, 4.25], [8.99, 12.27, 6.98], [10.43, 2.28, 3.28], [6.76, 9.73, 9.5], [5.38, 5.14, 12.52], [0.82, 7.43, 3.84], [13.76, 3.54, 13.12], [0.33, 7.2, 10.93], [9.69, 10.29, 5.23]]}}, "density": {"method": "The volume that VASP's r²SCAN+rVV10 gave after the learned potential's quench.", "known_error": "It was about 4% under the measured density in 32 chalcogenide glasses and films.", "g_per_cm3": 4.9}, "thermal_conductivity": {"method": "Calculated by the harmonic theory of Allen and Feldman, in r²SCAN+rVV10 without spin, by our plane-wave PAW DFT code. That relaxed the cell's atoms again at its volume, to 0.003 eV/Å, and found its force constants by perturbation theory, at 300 eV and Γ. They were interpolated to 4×4×4 wavevectors, with the long-ranged forces of the Born charges. A mode's diffusivity sums its couplings to the others by the heat flux, and we gave that sum's delta function a Gaussian's standard deviation of 0.33 meV, which is four spacings of the lower half of the modes. The modes have Bose–Einstein statistics, and the structure is frozen at every temperature. Anharmonicity, the long free paths of sound waves, any electrons' heat and a film's interfaces are left out.", "known_error": "It usually reads low, and it failed its check on changes. For about 35 chalcogenide glasses and films at room temperature, it gave a median of about 0.75 of the measured value, and 0.6 to 1.15 for eight in ten. Most bulk selenides read about 0.7, as did Ge₂Sb₂Te₅, the best-measured film, while one laboratory's films and two Te-rich glasses mostly read high. It followed the changes among bulk Ge–Ga–Se glasses, but among like tellurides it did worse than assuming none. Other temperatures are unchecked, and many such glasses soften or crystallise below 600 K.", "at_300_k_w_per_m_k": 0.123, "along_x_y_and_z_at_300_k_w_per_m_k": [0.104, 0.141, 0.123], "by_temperature_w_per_m_k": {"100 K": 0.114, "150 K": 0.119, "200 K": 0.121, "250 K": 0.122, "300 K": 0.123, "400 K": 0.123, "500 K": 0.123, "600 K": 0.124}}, "dielectric_response": {"method": "Perturbation theory in r²SCAN+rVV10 by our DFT code, on one shifted k-point, with the ions' part from the harmonic modes at Γ. One soft mode can dominate that part in a cell.", "known_error": "These weren't checked against measurements, and defect levels in a quenched cell's gap can inflate them. In 99 chalcogenide cells the electronic constant was a median 6% above that of a method in VASP, and the static one 9%. In this cell, the program warned that the k-points may be too few for this response.", "electronic_dielectric_constant": 11.4, "static_dielectric_constant": 19.6, "mean_born_charges_e": {"As": 1.12, "Ge": 2.09, "Se": -1.6, "Te": -0.55}}, "run_times": ["r²SCAN+rVV10 relaxation, perturbation theory with a field and Allen–Feldman sums in our DFT code (100 atoms): 3,085 s on 16 vCPUs (AMD EPYC)."]}